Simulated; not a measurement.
{"formula": "CsGeBr3", "space_group": "Pm-3m", "property": "relaxed structure and formation energy", "method": {"name": "r²SCAN+rVV10", "program": "dft", "known_error": "On compounds with a large volume per atom in our tests, it missed measured formation enthalpies by 0.06 eV per atom and volumes by 1.7% on average. Its competing phases and elements may have used any of our builds. Put on one zero, their energies agreed within 0.13 meV per atom in nine of ten, but about one magnetic run in fifty ended in another state."}, "notes": ["A learned potential took the relaxation's first steps, and DFT finished it. No distortion of lower symmetry was looked for, except any that an order of spins or orbitals brings, so the crystal may be unstable against one.", "The hull is built from a list of measured and predicted phases of these elements, in the same method. Most of those were relaxed by a learned potential and then loosely by DFT, which in a few left the potential's cell as it was.", "The formation energy is relative to bcc Cs, diamond Ge and solid Br₂.", "A real form can lie above another if it is made at high pressure or temperature. DFT can also misrank two forms, as r²SCAN puts rutile above anatase, and hcp Co above bcc."], "caution": "Some of these results are doubtful; see the notes after them.", "values": {"formation_energy_eV_per_atom": -1.231, "energy_above_hull_meV_per_atom": 8, "cohesive_energy_eV_per_atom": 3.09, "band_gap_eV": 0.55, "gap_is_direct": true, "least_direct_gap_eV": 0.55, "density_g_per_cm3": 4.46, "volume_Å3_per_atom": 33.15, "magnetic_order": "none", "dimensions_of_bonding": 3, "is_polar": false, "nearest_neighbours_Å": {"Ge–Br": 2.75, "Cs–Br": 3.88}, "neighbours": {"Cs": "12 Br at 3.88 Å [CsBr₁₂ cuboctahedron]", "Ge": "6 Br at 2.75 Å [GeBr₆ octahedron]", "Br": "2 Ge at 2.75 Å (180° apart) and 4 Cs at 3.88 Å"}, "lowest_mixture_of_other_formulas": [{"formula": "Cs4Ge3Br10", "space_group": "I4/mmm", "share_of_atoms": 0.85, "formation_energy_eV_per_atom": -1.327, "structure_is_from": "Alexandria"}, {"formula": "GeBr2", "space_group": "P2_1/c", "share_of_atoms": 0.15, "formation_energy_eV_per_atom": -0.563, "structure_is_from": "the Materials Project"}], "energy_above_that_mixture_meV_per_atom": -18}, "structure": {"cell": {"a": 5.493}, "sites": [["Cs", "1a", 0, 0, 0], ["Ge", "1b", 0.5, 0.5, 0.5], ["Br", "3c", 0, 0.5, 0.5]], "relaxed_in": "r²SCAN+rVV10", "before_relaxation": {"source": "a calculated one from the Materials Project", "space_group": "Pm-3m", "cell": {"a": 5.533}, "sites": [["Cs", "1a", 0, 0, 0], ["Ge", "1b", 0.5, 0.5, 0.5], ["Br", "3c", 0, 0.5, 0.5]]}}, "notes_on_the_results": {"notes": ["With a gap as narrow as this crystal's, r²SCAN+rVV10 can put the wrong valley lowest, as it does in Ge.", "Through its 6 Br, Ge shares corners with 6 Ge (Ge–Br–Ge 180°). That count leaves out Cs.", "The crystal lies 8 meV per atom above another structure of this formula, one from the Materials Project in space group R3m. That structure has a formation energy of −1.239 eV per atom and 35.9 Å³ per atom, and is listed with 5 atoms in its primitive cell. On its own mesh of k-points, that structure's gap is 1.4 eV in r²SCAN+rVV10. The Materials Project or the COD lists a sample in that space group.", "The relaxed crystal is itself among the listed phases, one from the Materials Project, and the Materials Project or the COD lists a sample in its space group.", "No moments survive from a start with parallel spins.", "The band gap is direct, at R.", "At its size, the gap in r²SCAN+rVV10 is typically 20 to 40% too narrow, by our tests, and can be under half the real one."]}, "run_times": {"relaxation_and_ground_state": ["The learned potential PET-MAD, first guess at the structure, which DFT may not use (5 atoms): 10 s on 4 vCPUs (Intel Xeon).", "r²SCAN+rVV10 single point, 2 runs (5 atoms): 7 s (54 k-points, spin-polarised) and 8 s (256 k-points) on 4 vCPUs (AMD EPYC).", "r²SCAN+rVV10 relaxation (5 atoms, 108 k-points, 4 steps): 6 s on 4 vCPUs (AMD EPYC).", "r²SCAN+rVV10 single point with band energies, 2 runs (5 atoms, 128 k-points): 5 s (bands at 2 k-points) and 6 s (bands at 48 k-points) on 4 vCPUs (AMD EPYC).", "Together these used 2.8 vCPU-minutes."]}}